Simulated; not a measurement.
{"material": "amorphous SiO₂/largely crystalline HfO₂ with an oxide layer of Tc, at 10.9×10¹⁴ cations/cm²", "family": "thinner and thicker dipole layers between amorphous silica and largely crystalline hafnia", "design": {"dopant": "Tc", "codopant": null, "share": 50, "cations": 12}, "added_cations_1e14_per_cm2": {"Tc": 10.88}, "method": "Learned potentials made this structure. NEP89 quenched the two films, and PET-MAD relaxed them, and then, with every mass set to 25 u, melted the middle of the stack at 5000 K, held it at 3200 K for 4.5 ps, cooled it to 1400 K in 9 ps and then to 100 K, and relaxed it. r²SCAN at 500 eV (PAW, Γ point, dipole correction) then relaxed it for up to 12 steps, towards 0.12 eV/Å. Atoms tagged 0 stayed where the potentials put them, and those tagged 2 moved as one body. The undoped stacks' and crystalline oxides' values were calculated beforehand in the DFT code, with the same PAW files. A threshold shift is the vacuum step of a blank, which is the same stack with a layer of HfO₂, less this stack's. In trials with Tc alone, at eight cations a cell, no chain of bonds joined the silica to the hafnia in 8 of 11 cells. The shift of such a cell is that of two separate faces with the oxide between them, and not of a bonded gate stack. The blank's layer has as many cations as this one. What HSE06 adds to the blank is taken from a blank with eight. No cell was tested for whether bonds still join the silica to the hafnia.", "check_against_measurements": "At this dose the method failed its check. With La, Al and Y, mean shifts from the blank were 0.37 V off, where predicting no shift gives 0.29, though the three came out in the measured order. From the stack with no layer, which wasn't the check's zero, they were 0.20 V off. The measured values were interpolated or scaled from other doses, and the other elements and quantities are unchecked at this one. No measured shift was compared for Tc.", "limits": "There is no silicon channel, gate metal or fixed charge, and the layer was put at the interface by hand. The potentials have no explicit long-range electrostatics. PET-MAD's energies favour large dipoles more than r²SCAN's do, so it probably exaggerates differences between layers. The slab's free faces can set its gap. The melt's height is fixed by an assumed volume for each oxide, which the added thickness mostly repeats.", "note": "This is one small glass. Its step scatters from glass to glass by 0.6 to 1.2 V, depending on the layer, so only the mean of many is a prediction. A state's shares are as the DFT code divides it among the atoms, and another division would give other shares.", "zero_of_the_shifts": "The blank only adds HfO₂ to HfO₂, which should shift nothing, yet its vacuum step lies 0.41 ± 0.05 V from that of the stack with no layer, for an unknown cause. So the zero of these shifts is unsure by about that much, and those from the blank were mostly more negative than the measured ones.", "r2SCAN": {"vacuum_step_hafnia_less_silica_eV": -2.955, "slab_gap_eV": 0.423, "highest_filled_state_shares": {"Si": 0.04, "O": 0.96, "Hf": 0.0, "Tc": 0.0}, "lowest_empty_state_shares": {"Si": 0.0, "O": 0.47, "Hf": 0.03, "Tc": 0.5}, "threshold_shift_V": 0.984, "largest_force_left_eV_per_angstrom": 0.451, "dopants": {"Tc": {"effective_coordination_number": 3.91, "oxygen_bond_angstrom": 1.722, "share_of_its_oxygens_on_Si": 0.0, "share_of_its_oxygens_on_Hf": 0.49}}, "Si_O_Si_bridges": 48, "oxygens_on_one_Si": 0, "O_O_bonds": 0}, "structure_from_the_learned_potentials": {"cell_angstrom": [10.5, 10.5, 35.0], "elements": "Si O Si O O Si Si O Si O O O O Si O Si O O O O Si O Si O O Si Si Si O O O O Si O O Si O O O Si O O O Si O Si O O O O O O O Si Si O O O O O O O Si Si Si O Si O O Si O O O Hf O O O Hf Hf O Hf O O O O O O O O O O Hf O O O Hf O O O Hf O O O O O Hf O O O Hf O Hf O Hf Hf O Hf O O O O O Hf Hf O Hf Hf O O O Hf O Hf Hf O O Hf O O O Hf O Hf Hf O Tc O Tc O O Tc O Tc O O O O O O Tc O O Tc Tc O O O O O O O Tc O O O Tc O O O Tc O O O O O O O O O O Tc Tc O O O O O O", "tags": "000011000110111111111010000111101010110101001101010011001110000000001100122111212212122122211111112122112221221221221211122211112212211221222111111111111111111111111111111111111111111111111111111111", "positions_angstrom": [[4.75, 7.036, 8.534], [2.42, 5.132, 5.788], [0.911, 1.338, 6.053], [9.968, 1.146, 5.284], [8.306, 0.651, 11.884], [7.338, 5.634, 9.193], [4.015, 5.354, 6.166], [6.361, 6.863, 8.744], [9.177, 10.267, 5.717], [10.274, 8.114, 9.794], [5.644, 0.613, 11.732], [8.077, 5.046, 7.887], [1.948, 3.864, 12.367], [4.244, 0.696, 10.911], [6.359, 4.629, 10.026], [0.152, 8.216, 11.392], [3.104, 4.451, 10.13], [9.651, 7.182, 12.175], [4.53, 0.789, 9.307], [2.165, 8.817, 9.144], [1.735, 4.674, 9.29], [4.184, 5.686, 7.775], [2.936, 8.456, 10.523], [8.884, 2.545, 7.999], [4.571, 6.675, 5.378], [6.017, 2.934, 6.141], [1.333, 4.062, 6.382], [7.002, 1.368, 11.289], [1.763, 7.829, 11.499], [7.323, 5.459, 12.351], [3.468, 9.815, 11.213], [9.097, 10.41, 7.357], [0.46, 3.578, 11.728], [2.568, 8.235, 5.397], [3.483, 2.054, 11.352], [8.727, 3.839, 7.026], [10.498, 9.766, 11.866], [7.036, 1.284, 9.651], [7.56, 3.459, 5.936], [8.848, 5.807, 11.779], [10.188, 4.301, 6.389], [6.983, 2.885, 11.845], [1.618, 2.688, 5.547], [0.97, 7.788, 8.75], [1.406, 6.231, 8.957], [9.846, 0.67, 11.384], [4.386, 8.223, 7.474], [0.088, 2.008, 11.935], [6.209, 0.022, 7.393], [9.848, 0.737, 9.77], [0.701, 8.116, 7.215], [10.209, 9.089, 5.197], [0.554, 3.954, 10.142], [3.355, 3.671, 11.54], [6.171, 10.5, 5.763], [0.667, 1.459, 7.653], [8.572, 5.974, 10.185], [4.759, 4.288, 12.128], [4.11, 7.422, 10.006], [5.818, 1.536, 5.302], [7.659, 10.104, 5.187], [1.819, 3.884, 7.903], [4.148, 8.184, 5.851], [5.887, 1.155, 8.503], [1.2, 8.951, 5.911], [4.926, 4.071, 5.749], [9.696, 1.158, 8.243], [5.078, 9.391, 5.262], [9.789, 4.568, 12.261], [6.322, 4.346, 11.636], [1.77, 10.483, 5.923], [5.759, 2.565, 7.712], [4.008, 7.344, 25.559], [4.178, 2.452, 29.388], [0.178, 9.456, 27.8], [4.178, 0.64, 25.916], [3.548, 9.37, 24.137], [2.518, 4.004, 24.398], [6.844, 7.702, 28.286], [1.325, 0.587, 26.157], [4.181, 5.951, 29.387], [3.035, 0.703, 29.81], [6.779, 0.889, 26.004], [5.477, 7.701, 29.758], [8.718, 9.101, 24.577], [0.18, 5.954, 27.8], [5.429, 9.455, 27.802], [1.424, 3.942, 26.05], [0.225, 4.202, 29.755], [7.954, 2.452, 27.997], [7.957, 5.953, 27.995], [2.65, 0.638, 24.57], [3.916, 3.994, 22.138], [8.854, 2.752, 21.52], [1.203, 4.073, 22.554], [2.358, 7.75, 24.374], [9.146, 8.404, 22.03], [9.362, 2.847, 23.925], [8.285, 4.202, 29.808], [5.613, 5.928, 25.515], [5.426, 2.454, 27.801], [3.037, 7.703, 29.809], [4.625, 3.323, 17.633], [6.617, 2.873, 24.014], [0.175, 2.451, 27.797], [9.43, 2.451, 29.385], [3.034, 4.203, 29.813], [3.709, 6.959, 21.524], [5.476, 4.201, 29.758], [9.433, 9.451, 29.388], [1.217, 2.174, 24.222], [9.429, 5.951, 29.385], [0.228, 0.703, 29.757], [1.68, 5.775, 21.66], [1.593, 4.203, 28.284], [2.707, 9.453, 27.998], [5.367, 5.525, 21.576], [5.429, 5.952, 27.8], [1.315, 7.724, 22.424], [6.414, 7.763, 26.214], [9.316, 4.277, 26.343], [8.287, 0.704, 29.812], [4.18, 9.453, 29.387], [6.843, 0.702, 28.287], [4.67, 6.039, 17.04], [10.422, 9.425, 25.772], [4.947, 9.138, 25.762], [4.153, 4.357, 25.546], [2.704, 2.453, 27.999], [2.707, 5.951, 27.998], [5.294, 2.599, 25.649], [5.477, 0.704, 29.759], [1.593, 0.702, 28.283], [0.214, 2.345, 22.366], [2.558, 5.877, 23.652], [7.955, 9.453, 28.004], [1.595, 7.702, 28.284], [1.428, 7.985, 26.104], [8.286, 7.7, 29.812], [0.227, 7.704, 29.756], [6.842, 4.202, 28.284], [6.528, 4.161, 26.23], [3.407, 4.8, 18.4], [10.341, 2.528, 25.71], [3.363, 9.712, 20.861], [8.686, 6.263, 20.094], [8.827, 9.58, 16.973], [9.349, 6.014, 25.902], [1.915, 0.466, 18.492], [10.314, 0.339, 22.319], [7.705, 0.052, 24.598], [3.678, 2.336, 20.044], [3.842, 2.231, 21.716], [10.484, 6.114, 24.648], [6.896, 7.538, 16.128], [5.552, 8.43, 19.825], [5.214, 1.322, 21.997], [9.282, 0.707, 25.681], [9.344, 7.67, 26.539], [8.607, 8.28, 15.944], [3.015, 7.849, 18.873], [0.573, 9.21, 20.383], [5.586, 6.365, 15.622], [3.928, 8.254, 20.231], [6.212, 9.626, 24.263], [9.759, 7.094, 16.261], [7.4, 3.162, 17.0], [3.165, 4.398, 14.962], [5.851, 0.917, 16.649], [0.646, 2.234, 20.314], [10.121, 1.712, 17.743], [6.097, 2.284, 17.613], [3.786, 2.332, 24.144], [2.077, 5.757, 17.117], [0.998, 9.505, 24.011], [0.153, 9.132, 21.998], [2.179, 5.123, 19.945], [8.85, 7.615, 19.121], [0.434, 4.121, 15.392], [7.749, 3.439, 22.744], [10.174, 6.0, 21.027], [4.627, 7.081, 14.454], [2.4, 1.335, 22.253], [1.958, 3.208, 17.957], [6.24, 4.955, 15.018], [5.58, 5.938, 23.538], [8.786, 8.816, 14.365], [4.822, 5.387, 19.672], [1.451, 6.486, 14.398], [6.466, 1.789, 19.188], [1.034, 1.89, 18.618], [1.74, 5.191, 15.441], [7.888, 0.836, 23.148], [7.208, 6.412, 21.05], [8.264, 4.995, 23.008], [8.488, 4.946, 19.091], [6.479, 3.775, 21.543], [7.846, 6.078, 25.106]]}, "structure_after_r2SCAN": {"cell_angstrom": [10.5, 10.5, 35.0], "elements": "Si O Si O O Si Si O Si O O O O Si O Si O O O O Si O Si O O Si Si Si O O O O Si O O Si O O O Si O O O Si O Si O O O O O O O Si Si O O O O O O O Si Si Si O Si O O Si O O O Hf O O O Hf Hf O Hf O O O O O O O O O O Hf O O O Hf O O O Hf O O O O O Hf O O O Hf O Hf O Hf Hf O Hf O O O O O Hf Hf O Hf Hf O O O Hf O Hf Hf O O Hf O O O Hf O Hf Hf O Tc O Tc O O Tc O Tc O O O O O O Tc O O Tc Tc O O O O O O O Tc O O O Tc O O O Tc O O O O O O O O O O Tc Tc O O O O O O", "tags": "000011000110111111111010000111101010110101001101010011001110000000001100122111212212122122211111112122112221221221221211122211112212211221222111111111111111111111111111111111111111111111111111111111", "positions_angstrom": [[4.75, 7.036, 8.534], [2.42, 5.132, 5.788], [0.911, 1.338, 6.053], [9.968, 1.146, 5.284], [8.304, 0.653, 11.882], [7.339, 5.636, 9.19], [4.015, 5.354, 6.166], [6.361, 6.863, 8.744], [9.177, 10.267, 5.717], [10.273, 8.111, 9.796], [5.641, 0.61, 11.732], [8.077, 5.046, 7.887], [1.959, 3.867, 12.365], [4.244, 0.691, 10.907], [6.365, 4.632, 10.03], [0.143, 8.22, 11.391], [3.109, 4.452, 10.124], [9.638, 7.196, 12.186], [4.531, 0.782, 9.308], [2.154, 8.825, 9.154], [1.74, 4.678, 9.284], [4.184, 5.686, 7.775], [2.932, 8.457, 10.523], [8.884, 2.545, 7.999], [4.571, 6.675, 5.378], [6.017, 2.934, 6.141], [1.333, 4.062, 6.382], [6.998, 1.365, 11.283], [1.755, 7.83, 11.504], [7.328, 5.445, 12.367], [3.463, 9.814, 11.219], [9.097, 10.41, 7.357], [0.465, 3.583, 11.725], [2.568, 8.235, 5.397], [3.484, 2.053, 11.343], [8.727, 3.839, 7.026], [10.492, 9.771, 11.87], [7.034, 1.289, 9.65], [7.56, 3.459, 5.936], [8.845, 5.813, 11.784], [10.188, 4.301, 6.389], [6.982, 2.88, 11.84], [1.618, 2.688, 5.547], [0.97, 7.788, 8.75], [1.414, 6.235, 8.962], [9.844, 0.677, 11.381], [4.386, 8.223, 7.474], [0.084, 2.016, 11.94], [6.209, 0.022, 7.393], [9.851, 0.744, 9.773], [0.701, 8.116, 7.215], [10.209, 9.089, 5.197], [0.562, 3.961, 10.144], [3.364, 3.668, 11.525], [6.171, 10.5, 5.763], [0.667, 1.459, 7.653], [8.566, 5.979, 10.194], [4.763, 4.285, 12.122], [4.103, 7.422, 10.005], [5.818, 1.536, 5.302], [7.659, 10.104, 5.187], [1.819, 3.884, 7.903], [4.148, 8.184, 5.851], [5.887, 1.155, 8.503], [1.2, 8.951, 5.911], [4.926, 4.071, 5.749], [9.696, 1.158, 8.243], [5.078, 9.391, 5.262], [9.805, 4.584, 12.265], [6.329, 4.343, 11.634], [1.77, 10.483, 5.923], [5.759, 2.565, 7.712], [3.539, 6.622, 26.034], [3.691, 1.721, 29.855], [-0.309, 8.725, 28.267], [3.717, -0.085, 26.384], [3.095, 8.65, 24.606], [2.053, 3.27, 24.872], [6.357, 6.971, 28.752], [0.84, -0.13, 26.616], [3.694, 5.22, 29.854], [2.548, -0.028, 30.277], [6.32, 0.144, 26.458], [4.99, 6.97, 30.224], [8.284, 8.365, 24.984], [-0.307, 5.223, 28.266], [4.942, 8.724, 28.268], [0.951, 3.203, 26.514], [-0.262, 3.471, 30.221], [7.467, 1.721, 28.463], [7.47, 5.222, 28.461], [2.2, -0.075, 25.023], [3.528, 3.14, 22.395], [8.443, 2.028, 21.979], [0.836, 3.335, 22.987], [1.91, 7.023, 24.827], [8.741, 7.688, 22.435], [8.929, 2.093, 24.372], [7.798, 3.472, 30.274], [5.153, 5.2, 25.98], [4.939, 1.722, 28.268], [2.55, 6.972, 30.276], [4.188, 2.981, 18.301], [6.189, 2.16, 24.479], [-0.312, 1.72, 28.264], [8.943, 1.72, 29.851], [2.547, 3.472, 30.279], [3.32, 6.274, 22.072], [4.989, 3.47, 30.224], [8.946, 8.72, 29.855], [0.776, 1.45, 24.667], [8.942, 5.22, 29.852], [-0.259, -0.028, 30.224], [1.245, 5.086, 22.117], [1.106, 3.472, 28.751], [2.22, 8.722, 28.464], [4.932, 4.769, 22.066], [4.942, 5.221, 28.267], [0.888, 7.026, 22.88], [5.948, 7.063, 26.668], [8.855, 3.528, 26.803], [7.8, -0.027, 30.279], [3.693, 8.722, 29.853], [6.356, -0.028, 28.753], [4.616, 5.528, 17.356], [9.969, 8.682, 26.234], [4.464, 8.41, 26.235], [3.686, 3.636, 26.024], [2.217, 1.722, 28.466], [2.22, 5.22, 28.464], [4.83, 1.89, 26.101], [4.99, -0.027, 30.226], [1.106, -0.029, 28.749], [-0.194, 1.638, 22.77], [2.117, 5.145, 24.125], [7.468, 8.722, 28.471], [1.108, 6.971, 28.75], [0.966, 7.262, 26.557], [7.799, 6.969, 30.278], [-0.26, 6.973, 30.223], [6.356, 3.471, 28.75], [6.056, 3.427, 26.698], [3.058, 4.593, 18.782], [9.893, 1.788, 26.162], [2.94, 8.78, 21.089], [8.241, 5.581, 20.591], [8.485, 9.218, 17.65], [8.888, 5.278, 26.386], [1.205, 0.1, 18.557], [9.866, -0.369, 22.75], [7.239, -0.73, 25.075], [3.284, 1.273, 20.403], [3.443, 1.36, 22.059], [10.011, 5.385, 25.126], [7.028, 6.876, 16.684], [5.298, 7.734, 20.398], [4.821, 0.506, 22.452], [8.794, -0.044, 26.131], [8.884, 6.948, 27.013], [8.611, 7.892, 16.628], [2.911, 6.896, 19.128], [0.188, 8.518, 20.827], [5.573, 5.976, 15.991], [3.678, 7.353, 20.594], [5.744, 8.897, 24.704], [9.904, 6.926, 17.105], [6.817, 2.756, 17.257], [3.334, 4.57, 14.936], [5.236, 0.5, 17.318], [0.319, 1.643, 20.767], [9.562, 1.734, 18.232], [5.642, 1.918, 18.128], [3.345, 1.625, 24.608], [1.903, 5.254, 17.236], [0.543, 8.795, 24.474], [-0.263, 8.437, 22.429], [1.826, 4.634, 20.385], [8.368, 6.975, 19.676], [0.657, 3.768, 15.135], [7.338, 2.713, 23.213], [9.746, 5.273, 21.494], [4.774, 7.028, 14.966], [2.009, 0.518, 22.714], [1.583, 2.862, 18.482], [6.144, 4.671, 15.127], [5.108, 5.186, 24.015], [8.883, 8.431, 15.069], [4.502, 5.093, 20.161], [1.27, 6.437, 14.707], [6.241, 1.534, 19.67], [0.546, 1.579, 18.985], [1.764, 5.007, 15.454], [7.45, 0.077, 23.639], [6.816, 5.668, 21.623], [7.846, 4.266, 23.497], [8.024, 4.309, 19.54], [6.097, 3.042, 21.996], [7.373, 5.338, 25.61]]}, "run_times": ["melt and quench of 2 cells with the learned potential PET-MAD, 64 runs (198 atoms): 2,517 to 8,341 s each on 4 vCPUs (AMD EPYC, Intel Xeon).", "r²SCAN relaxation, 91 runs (198 atoms): 390 to 1,770 s each on 16 vCPUs (AMD EPYC, Intel Xeon).", "HSE06 single point (198 atoms): 1,706 s on 16 vCPUs (AMD EPYC).", "r²SCAN relaxation, 2 runs (198 atoms): 1,779 to 1,845 s each on 16 vCPUs (AMD EPYC, Intel Xeon)."]}